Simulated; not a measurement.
{"formula": "PdInBi", "space_group": "Cmcm", "property": "relaxed structure and formation energy", "method": {"name": "r²SCAN+rVV10", "program": "our DFT code", "known_error": "On layered crystals in our tests, it missed measured formation enthalpies by 0.08 eV per atom and volumes by 1.9% on average. Its competing phases and elements may have used any of our builds. Put on one zero, their energies agreed within 0.13 meV per atom in nine of ten, but about one magnetic run in fifty ended in another state."}, "notes": ["A learned potential took the relaxation's first steps, and DFT finished it. No distortion of lower symmetry was looked for, except any that an order of spins or orbitals brings, so the crystal may be unstable against one.", "The values with spin–orbit coupling rest on a further run, with no atom moved. All the others leave it out. In our tests on six compounds, our DFT code and VASP differed by 0.01 eV per atom on average in the coupling's effect on the formation energy.", "The hull is built from a list of measured and predicted phases of these elements, in the same method. Most of those were relaxed by a learned potential and then loosely by DFT, which in a few left the potential's cell as it was.", "In our tests the cohesive energies of 22 transition metals missed by 0.4 eV per atom on average, and a compound carries its elements' errors in proportion.", "Without spin–orbit coupling, which lowers free atoms of Tl, Pb, Bi and Po, the cohesive energy is too high.", "The states at the Fermi level are averaged over about 0.1 eV.", "The formation energy is relative to fcc Pd (ferromagnetic in r²SCAN+rVV10, unlike the real metal; the moments lower that metal by about 10 meV per Pd atom), fcc In and rhombohedral Bi.", "Our list of phases has no other structure of this formula, so none was compared."], "structure": {"cell": {"a": 3.329, "b": 18.862, "c": 4.434}, "sites": [["Pd", "4c", 0, 0.0545, 0.25], ["In", "4c", 0, 0.4327, 0.25], ["Bi", "4c", 0, 0.6842, 0.25]], "relaxed_in": "r²SCAN+rVV10", "before_relaxation": {"source": "a calculated one from the Alexandria database", "space_group": "Cmcm", "cell": {"a": 3.383, "b": 18.684, "c": 4.52}, "sites": [["Pd", "4c", 0, 0.056, 0.25], ["In", "4c", 0, 0.4313, 0.25], ["Bi", "4c", 0, 0.6894, 0.25]]}}, "values": {"formation_energy_eV_per_atom": -0.323, "energy_above_hull_meV_per_atom": 67, "cohesive_energy_eV_per_atom": 3.54, "band_gap_eV": 0.0, "states_at_fermi_level_per_eV_per_atom": 0.38, "unenhanced_sommerfeld_coefficient_mJ_per_K2_per_mol_of_atoms": 0.9, "density_g_per_cm3": 10.26, "volume_Å3_per_atom": 23.21, "magnetic_order": "none", "formation_energy_with_spin_orbit_eV_per_atom": -0.313, "band_gap_with_spin_orbit_eV": 0.0, "states_at_fermi_level_with_spin_orbit_per_eV_per_atom": 0.39, "dimensions_of_bonding": 2, "is_polar": false, "nearest_neighbours_Å": {"Pd–In": 2.78, "Pd–Bi": 2.96}, "neighbours": {"Pd": "6 In (4 at 2.78 and 2 at 2.84 Å), 2 Bi at 2.96 Å and 2 Pd at 3.02 Å", "In": "6 Pd (4 at 2.78 and 2 at 2.84 Å), 2 Bi at 3.13 Å and 4 In (2 at 3.33 and 2 at 3.37 Å)", "Bi": "2 Pd at 2.96 Å, 2 In at 3.13 Å and 2 Bi at 3.33 Å"}, "lowest_mixture_of_other_formulas": [{"formula": "PdIn", "space_group": "Pm-3m", "share_of_atoms": 0.667, "formation_energy_eV_per_atom": -0.585, "structure_is_from": "the Materials Project"}, {"formula": "Bi", "share_of_atoms": 0.333}], "energy_above_that_mixture_meV_per_atom": 67}, "notes_on_the_results": {"notes": ["The strongest bonds, judged by their lengths, form layers, and the shortest contact between those is Bi–Bi at 3.72 Å.", "No lower state came from starting with parallel spins."]}, "run_times": {"relaxation_and_ground_state": ["The learned potential PET-MAD, first guess at the structure, which DFT may not use (6 atoms): 10 s on 4 vCPUs (Intel Xeon).", "Our DFT code, r²SCAN+rVV10 single point, 4 runs (6 atoms): from 11 s (80 k-points, spin-polarised) to 18 s (336 k-points, spin-polarised, light settings) on 4 vCPUs, summing to 57 s.", "Our DFT code, r²SCAN+rVV10 relaxation, 2 runs (6 atoms, 6 steps): 11 s (336 k-points) and 12 s (640 k-points) on 16 vCPUs (AMD EPYC).", "Our DFT code, r²SCAN+rVV10 single point with band energies (6 atoms, 384 k-points, bands at 281 k-points): 8 s on 16 vCPUs (AMD EPYC).", "Our DFT code, r²SCAN+rVV10 single point with density of states (6 atoms, 189 k-points, 1,512-point k-mesh for the density of states): 8 s on 16 vCPUs (Intel Xeon).", "Our DFT code, r²SCAN+rVV10+SOC single point with density of states (6 atoms, 189 k-points, 1,512-point k-mesh for the density of states): 19 s on 16 vCPUs (AMD EPYC).", "Together these used 20 vCPU-minutes."]}}